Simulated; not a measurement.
{"formula": "LaRhSb", "space_group": "Pnma", "property": "plasma frequency and Fermi velocity", "method": {"name": "r²SCAN", "program": "The DFT code and BoltzTraP2 26.3.1", "known_error": "In our tests on 28 metals, its plasma frequencies missed the measured ones by 13% in the median and were mostly too high, most of all in the magnets Fe and FeSn, at 1.7 and 2.6 times the measured."}, "notes": ["BoltzTraP2 interpolated the bands from 899 irreducible k-points. The sums over the Fermi surface are at 300 K, without spin–orbit coupling. The plasma frequency is Drude's, unscreened. All electrons are taken to have one mean free path λ, which isn't calculated. Correlations that make electrons heavier are left out."], "caution": "The crystal's structure or ground state is in some doubt; see the notes after the results.", "values": {"plasma_frequency_eV": 2.94, "rms_fermi_velocity_1e5_m_per_s": 3.23, "resistivity_times_mean_free_path_1e-16_ohm_m2": 19.5, "lowest_plasma_frequency_eV": 2.53, "highest_plasma_frequency_eV": 3.6, "resistivity_times_mean_free_path_along_best_axis_1e-16_ohm_m2": 12.7, "resistivity_times_mean_free_path_along_worst_axis_1e-16_ohm_m2": 27.8}, "structure": {"cell": {"a": 7.614, "b": 4.686, "c": 7.905}, "sites": [["La", "4c", 0.0177, 0.25, 0.1972], ["Rh", "4c", 0.3066, 0.25, 0.9142], ["Sb", "4c", 0.1842, 0.25, 0.5889]], "relaxed_in": "r²SCAN", "starting_structure": "a calculated one from the Materials Project"}, "ground_state": {"method": "r²SCAN", "program": "dft", "energy_above_hull_meV_per_atom": 0, "magnetic_order": "none"}, "notes_on_the_results": {"notes": ["The plasma frequency is 3.60 eV along b, 2.56 along c and 2.53 along a, with a root mean square of 2.94. On their own k-mesh, these sums have 0.74 states per eV and atom at the Fermi level.", "The resistivity times λ is 12.7 × 10⁻¹⁶ Ω m² along b, 25.7 along c and 27.8 along a, with a harmonic mean of 19.5.", "The remaining notes are on the crystal's structure and ground state.", "Learned potentials relaxed some other structures of this formula and put them higher, and DFT didn't calculate them, so one may still be lower."]}, "run_times": {"this_property": ["r²SCAN single point with band energies, 7 runs (12 atoms, 160 k-points): from 14 s (bands at 60 k-points) to 34 s (bands at 899 k-points) on 16 vCPUs (AMD EPYC), summing to 2.9 min.", "BoltzTraP2, band interpolation and Boltzmann transport, 4 runs (12 atoms, 6 bands): from 3 s (60 irreducible k-points) to 5 s (899 irreducible k-points) on 4 vCPUs (Intel Xeon), summing to 16 s.", "Together these used 47 vCPU-minutes."]}}